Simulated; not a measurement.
{"material": "amorphous SiO₂/largely crystalline HfO₂ with an oxide layer of Al", "family": "dipole layers between amorphous silica and largely crystalline hafnia", "design": {"dopant": "Al", "codopant": null, "share": 50}, "added_cations_1e14_per_cm2": {"Al": 7.26}, "method": "Learned potentials made this structure. NEP89 quenched the two films, and PET-MAD relaxed them, and then, with every mass set to 25 u, melted the middle of the stack at 5000 K, held it at 3200 K for 4.5 ps, cooled it to 1400 K in 9 ps and then to 100 K, and relaxed it. r²SCAN at 500 eV (PAW, Γ point, dipole correction) then relaxed it for up to 12 steps, towards 0.12 eV/Å. Atoms tagged 0 stayed where the potentials put them, and those tagged 2 moved as one body. The undoped stacks' and crystalline oxides' values were calculated beforehand in the DFT code, with the same PAW files. A threshold shift is the vacuum step of a blank, which is the same stack with a layer of HfO₂, less this stack's.", "check_against_measurements": "This method missed its check: for six elements, differences between mean shifts were 0.32 V off, where 0.25 was allowed and predicting no change gives 0.44. That supports a large change's direction, and not its size. The other quantities are unchecked. Measured with Al alone, in other stacks: +40 mV for each 10¹⁴/cm² (Suarez-Segovia et al., IEEE Electron Device Letters), and +0.12 V for 0.56 nm of its oxide (Zheng et al., IEEE Transactions on Electron Devices, 2022).", "limits": "There is no silicon channel, gate metal or fixed charge, and the layer was put at the interface by hand. The potentials have no explicit long-range electrostatics. PET-MAD's energies favour large dipoles more than r²SCAN's do, so it probably exaggerates differences between layers. The slab's free faces can set its gap. The melt's height is fixed by an assumed volume for each oxide, which the added thickness mostly repeats.", "note": "This is one small glass. Its step scatters from glass to glass by 0.6 to 1.2 V, depending on the layer, so only the mean of many is a prediction. A state's shares are as the DFT code divides it among the atoms, and another division would give other shares.", "zero_of_the_shifts": "The blank only adds HfO₂ to HfO₂, which should shift nothing, yet its vacuum step lies 0.26 ± 0.05 V from that of the stack with no layer, for an unknown cause. So the zero of these shifts is unsure by about that much, and those from the blank were mostly more negative than the measured ones.", "threshold_shift_of_all_cells_V": {"mean": 0.183, "standard_error": 0.08, "cells": 128, "mean_from_the_stack_with_no_layer": 0.448}, "r2SCAN": {"vacuum_step_hafnia_less_silica_eV": -2.263, "slab_gap_eV": 4.283, "highest_filled_state_shares": {"O": 0.96, "Si": 0.03, "Hf": 0.0, "Al": 0.0}, "lowest_empty_state_shares": {"O": 0.4, "Si": 0.0, "Hf": 0.6, "Al": 0.0}, "threshold_shift_V": 0.357, "largest_force_left_eV_per_angstrom": 0.117, "dopants": {"Al": {"effective_coordination_number": 4.14, "oxygen_bond_angstrom": 1.789, "share_of_its_oxygens_on_Si": 0.24, "share_of_its_oxygens_on_Hf": 0.68}}, "Si_O_Si_bridges": 44, "oxygens_on_one_Si": 8, "O_O_bonds": 0}, "structure_from_the_learned_potentials": {"cell_angstrom": [10.5, 10.5, 29.0], "elements": "O O O O O Si O Si O O O O Si O Si O Si O Si O O O O Si O Si Si Si O Si O O O Si O Si Si O Si Si O O Si O O Si O Si O O O O O O O Si Si O O O O Si O O O O O O Si O O Si O Hf O O O O Hf Hf O O Hf O O Hf O O Hf O Hf O O O O O Hf O Hf O O O O O O O Hf O O O Hf Hf Hf O O Hf O Hf Hf O O O Hf Hf Hf O O O O O O Hf Hf Hf O O Hf O O O O O O Hf O Al O O Al Al O Al O Al O O O O Al O Al Al O O", "tags": "00010111010101100110000000010110111000000010110111001100010111111011110112222121121122112121222212112222122121122112121222111122211211121111121211111111111111111111", "positions_angstrom": [[1.98, 3.914, 8.193], [7.871, 2.614, 8.311], [5.545, 5.747, 6.815], [4.865, 8.023, 10.498], [4.013, 0.08, 6.235], [2.327, 1.738, 11.998], [3.602, 4.868, 10.849], [2.092, 4.751, 11.48], [9.98, 6.447, 5.433], [8.789, 1.417, 13.6], [4.756, 4.007, 8.583], [4.635, 9.81, 12.62], [0.583, 4.335, 8.923], [7.016, 9.391, 10.25], [3.957, 8.762, 11.618], [0.914, 9.46, 9.172], [7.845, 2.907, 6.696], [1.867, 3.285, 12.119], [2.043, 10.467, 9.766], [8.814, 4.104, 6.175], [8.344, 1.584, 5.86], [6.611, 7.559, 8.492], [1.002, 4.284, 5.779], [5.262, 9.753, 6.851], [1.362, 9.98, 6.659], [8.335, 0.04, 6.383], [10.143, 5.045, 6.274], [8.086, 1.048, 12.147], [5.351, 8.254, 6.228], [4.252, 4.065, 14.81], [2.092, 0.93, 13.346], [2.798, 0.661, 8.486], [7.751, 5.244, 12.623], [7.734, 8.602, 11.496], [3.904, 1.679, 11.649], [9.176, 7.733, 6.072], [5.084, 4.227, 7.013], [10.095, 8.07, 7.368], [2.203, 3.553, 6.605], [0.196, 9.522, 7.724], [6.27, 3.27, 6.445], [4.989, 9.603, 8.438], [5.252, 2.356, 12.208], [9.394, 0.018, 7.638], [4.888, 3.204, 13.554], [5.032, 4.478, 10.148], [2.123, 1.965, 6.3], [2.812, 6.621, 13.645], [8.561, 1.895, 10.86], [6.162, 5.629, 10.394], [6.756, 10.362, 6.722], [8.835, 9.25, 5.454], [3.491, 7.556, 12.555], [6.5, 1.313, 12.418], [10.26, 2.956, 9.095], [2.582, 0.539, 6.887], [6.294, 7.138, 6.945], [2.839, 9.497, 10.753], [7.734, 7.048, 6.264], [2.168, 7.696, 14.777], [8.472, 4.496, 10.195], [7.671, 5.644, 11.072], [3.841, 5.589, 14.341], [1.781, 5.749, 12.736], [1.498, 1.144, 10.726], [10.331, 5.324, 7.876], [5.734, 3.256, 10.956], [0.991, 5.038, 10.321], [8.725, 2.98, 9.654], [7.264, 6.456, 15.42], [3.7, 4.014, 6.197], [5.857, 8.646, 9.414], [7.519, 9.506, 17.84], [1.849, 7.332, 22.039], [5.347, 0.649, 23.567], [0.099, 0.963, 21.74], [5.346, 3.456, 23.505], [1.806, 7.555, 19.86], [8.85, 2.082, 22.034], [3.503, 9.051, 16.074], [5.408, 4.221, 15.93], [1.847, 0.65, 23.562], [3.842, 3.458, 19.371], [6.83, 8.137, 12.731], [5.35, 8.71, 23.513], [5.35, 7.334, 22.043], [9.764, 6.594, 14.309], [5.208, 7.385, 19.971], [3.6, 9.998, 23.138], [10.078, 0.15, 18.463], [0.1, 10.0, 23.136], [6.972, 1.478, 18.166], [3.598, 0.964, 21.747], [8.849, 5.897, 23.564], [5.344, 5.896, 23.566], [7.103, 8.742, 21.562], [0.113, 7.912, 15.358], [0.098, 6.216, 21.745], [1.823, 1.103, 18.046], [5.077, 8.356, 15.056], [1.847, 5.896, 23.56], [3.598, 6.217, 21.744], [1.845, 3.457, 23.499], [7.098, 6.217, 21.751], [0.369, 2.471, 15.012], [3.592, 3.486, 21.549], [0.096, 4.746, 23.129], [3.723, 1.805, 18.126], [0.098, 8.737, 21.558], [8.958, 2.384, 19.923], [0.053, 3.504, 19.357], [3.595, 4.746, 23.131], [5.347, 2.082, 22.038], [5.361, 2.093, 19.971], [0.404, 7.959, 17.479], [7.1, 10.0, 23.143], [2.066, 10.018, 19.218], [1.847, 2.081, 22.031], [6.905, 8.379, 19.397], [1.852, 8.708, 23.508], [8.847, 3.458, 23.503], [0.094, 3.488, 21.546], [6.818, 5.112, 16.951], [1.585, 6.247, 18.011], [0.136, 8.859, 19.31], [8.87, 7.942, 19.841], [7.097, 3.491, 21.552], [7.099, 0.967, 21.753], [8.85, 8.709, 23.516], [0.8, 2.836, 17.538], [2.049, 0.178, 16.19], [7.097, 4.747, 23.136], [7.11, 3.115, 19.394], [3.655, 8.64, 19.458], [8.816, 8.742, 15.762], [8.853, 0.65, 23.564], [6.917, 8.33, 16.158], [0.157, 5.38, 19.082], [5.62, 4.336, 18.696], [8.18, 4.185, 18.088], [8.785, 1.111, 16.091], [3.607, 8.74, 21.557], [6.663, 7.057, 17.801], [8.85, 7.336, 22.044], [2.896, 4.928, 18.61], [8.45, 0.522, 17.712], [3.239, 7.812, 17.595], [5.327, 9.865, 19.501], [5.287, 0.777, 18.392], [5.848, 9.219, 13.654], [8.318, 7.179, 10.904], [1.318, 3.691, 15.966], [8.546, 9.951, 12.09], [8.32, 5.596, 14.219], [0.024, 9.915, 14.55], [1.093, 5.403, 16.289], [4.764, 10.143, 17.053], [6.99, 9.993, 14.73], [8.751, 10.32, 14.767], [2.936, 3.358, 15.428], [1.122, 0.81, 14.722], [9.076, 2.525, 15.015], [1.803, 2.422, 19.847], [8.362, 4.088, 15.204]]}, "structure_after_r2SCAN": {"cell_angstrom": [10.5, 10.5, 29.0], "elements": "O O O O O Si O Si O O O O Si O Si O Si O Si O O O O Si O Si Si Si O Si O O O Si O Si Si O Si Si O O Si O O Si O Si O O O O O O O Si Si O O O O Si O O O O O O Si O O Si O Hf O O O O Hf Hf O O Hf O O Hf O O Hf O Hf O O O O O Hf O Hf O O O O O O O Hf O O O Hf Hf Hf O O Hf O Hf Hf O O O Hf Hf Hf O O O O O O Hf Hf Hf O O Hf O O O O O O Hf O Al O O Al Al O Al O Al O O O O Al O Al Al O O", "tags": "00010111010101100110000000010110111000000010110111001100010111111011110112222121121122112121222212112222122121122112121222111122211211121111121211111111111111111111", "positions_angstrom": [[1.98, 3.914, 8.193], [7.871, 2.614, 8.311], [5.545, 5.747, 6.815], [4.893, 8.001, 10.491], [4.013, 0.08, 6.235], [2.366, 1.645, 11.953], [3.611, 4.779, 10.854], [2.101, 4.648, 11.463], [9.98, 6.447, 5.433], [8.783, 1.297, 13.528], [4.756, 4.007, 8.583], [4.575, 9.699, 12.667], [0.583, 4.335, 8.923], [7.041, 9.364, 10.236], [3.939, 8.68, 11.601], [0.914, 9.46, 9.172], [7.845, 2.907, 6.696], [1.908, 3.186, 12.114], [2.058, 10.435, 9.752], [8.814, 4.104, 6.175], [8.344, 1.584, 5.86], [6.611, 7.559, 8.492], [1.002, 4.284, 5.779], [5.262, 9.753, 6.851], [1.362, 9.98, 6.659], [8.335, 0.04, 6.383], [10.143, 5.045, 6.274], [8.104, 0.942, 12.066], [5.351, 8.254, 6.228], [4.327, 3.893, 14.713], [2.184, 0.797, 13.281], [2.798, 0.661, 8.486], [7.755, 5.126, 12.572], [7.757, 8.524, 11.445], [3.928, 1.57, 11.525], [9.176, 7.733, 6.072], [5.084, 4.227, 7.013], [10.095, 8.07, 7.368], [2.203, 3.553, 6.605], [0.196, 9.522, 7.724], [6.27, 3.27, 6.445], [4.989, 9.603, 8.438], [5.282, 2.223, 12.096], [9.394, 0.018, 7.638], [4.947, 3.041, 13.458], [5.04, 4.424, 10.142], [2.123, 1.965, 6.3], [2.874, 6.462, 13.58], [8.582, 1.834, 10.819], [6.147, 5.589, 10.402], [6.756, 10.362, 6.722], [8.835, 9.25, 5.454], [3.501, 7.412, 12.472], [6.506, 1.152, 12.301], [10.26, 2.956, 9.095], [2.582, 0.539, 6.887], [6.294, 7.138, 6.945], [2.85, 9.442, 10.725], [7.734, 7.048, 6.264], [2.227, 7.527, 14.708], [8.47, 4.461, 10.161], [7.666, 5.584, 11.04], [3.909, 5.425, 14.259], [1.795, 5.621, 12.73], [1.479, 1.085, 10.718], [10.331, 5.324, 7.876], [5.768, 3.176, 10.892], [0.99, 4.996, 10.337], [8.734, 2.949, 9.639], [7.325, 6.238, 15.299], [3.7, 4.014, 6.197], [5.859, 8.646, 9.402], [7.608, 9.243, 17.714], [1.934, 7.044, 21.868], [5.432, 0.361, 23.395], [0.184, 0.674, 21.569], [5.431, 3.168, 23.333], [1.906, 7.284, 19.696], [8.935, 1.794, 21.863], [3.537, 8.826, 15.954], [5.501, 4.038, 15.816], [1.932, 0.361, 23.39], [3.938, 3.213, 19.197], [6.84, 8.065, 12.67], [5.435, 8.421, 23.342], [5.435, 7.045, 21.872], [9.841, 6.378, 14.228], [5.287, 7.107, 19.799], [3.685, 9.71, 22.967], [10.151, -0.132, 18.33], [0.186, 9.712, 22.965], [7.038, 1.202, 18.006], [3.683, 0.676, 21.575], [8.934, 5.609, 23.393], [5.429, 5.608, 23.395], [7.188, 8.453, 21.39], [0.154, 7.744, 15.224], [0.184, 5.928, 21.573], [1.905, 0.854, 17.924], [5.135, 8.171, 14.968], [1.932, 5.608, 23.388], [3.683, 5.928, 21.573], [1.93, 3.168, 23.328], [7.183, 5.929, 21.58], [0.43, 2.269, 14.881], [3.677, 3.198, 21.378], [0.181, 4.457, 22.958], [3.801, 1.562, 17.977], [0.183, 8.448, 21.387], [9.034, 2.056, 19.768], [0.093, 3.247, 19.17], [3.68, 4.458, 22.959], [5.432, 1.794, 21.866], [5.44, 1.807, 19.806], [0.468, 7.705, 17.32], [7.185, 9.711, 22.971], [2.147, 9.75, 19.073], [1.932, 1.793, 21.859], [7.004, 8.095, 19.243], [1.937, 8.419, 23.337], [8.932, 3.17, 23.332], [0.179, 3.199, 21.374], [6.959, 4.856, 16.817], [1.691, 5.987, 17.836], [0.232, 8.582, 19.154], [8.967, 7.651, 19.691], [7.182, 3.202, 21.38], [7.184, 0.679, 21.582], [8.935, 8.42, 23.345], [0.881, 2.578, 17.385], [2.094, -0.049, 16.056], [7.182, 4.459, 22.964], [7.206, 2.826, 19.234], [3.762, 8.39, 19.275], [8.849, 8.547, 15.574], [8.938, 0.362, 23.392], [6.978, 8.092, 16.024], [0.295, 5.114, 18.945], [5.738, 4.056, 18.544], [8.34, 3.912, 17.994], [8.887, 0.898, 15.991], [3.692, 8.452, 21.385], [6.771, 6.787, 17.663], [8.935, 7.047, 21.873], [3.027, 4.672, 18.393], [8.534, 0.259, 17.583], [3.297, 7.539, 17.44], [5.445, 9.603, 19.414], [5.356, 0.52, 18.31], [5.865, 9.126, 13.606], [8.336, 7.104, 10.873], [1.406, 3.452, 15.827], [8.594, 9.848, 12.057], [8.396, 5.399, 14.135], [0.06, 9.744, 14.391], [1.161, 5.147, 16.146], [4.755, 9.853, 17.046], [7.007, 9.865, 14.693], [8.779, 10.149, 14.617], [3.034, 3.155, 15.333], [1.168, 0.606, 14.606], [9.146, 2.337, 14.949], [1.866, 2.166, 19.684], [8.424, 3.903, 15.155]]}, "run_times": ["melt and quench of 2 cells with the learned potential PET-MAD, 64 runs (164 atoms): 2,243 to 5,578 s each on 4 vCPUs (AMD EPYC, Intel Xeon).", "r²SCAN relaxation, 128 runs (164 atoms): 92 to 671 s each on 16 vCPUs (AMD EPYC, Intel Xeon).", "HSE06 single point, 4 runs (164 atoms): 344 to 856 s each on 16 vCPUs (AMD EPYC, Intel Xeon)."]}